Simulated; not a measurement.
{"fragment": "Ti(HCl)CpNCl", "formula": "TiC5H6NCl2", "abbreviations": {"Cp": "cyclopentadienyl, C5H5"}, "face": "TiN(100)", "about": "Part of a network of reactions for the thermal atomic layer deposition of TiN on itself. The slab was cut from the crystal at rev-vdW-DF2's lattice (a = 4.230 Å), and is 6.4 Å thick, with its lowest 50% of atoms held and N and Ti outermost. In rev-vdW-DF2 it had the lowest surface energy of 6 endings with the film's own formula, of 6 low-index faces that aren't polar, each in its smallest cell. In rev-vdW-DF2's tests of this slab with Cl, CO and an adatom, a finer k-mesh than the energies' moved an energy of adsorption by up to 0.03 eV (1.4%), a wider cell (where the site was the same) by 0.010 eV (0.5%), and more held layers by 0.12 eV (6.2%), where the percentages are of those energies' mean size. Its low work function can bring the program's warning of density in the vacuum, but 7.5 Å more vacuum moved the energies of NH₃, NH₂ and Br by under 0.001 eV (0.1% of their binding). Vibrations are taken on a rigid slab, so by the reduced mass the stretch of a bond to one of its N, other than H's, can be a quarter or more too low.", "method": "Plane-wave PAW DFT. rev-vdW-DF2 made the structures and vibrations, from starts that learned potentials proposed, and r²SCAN+rVV10, optB88-vdW and RPBE are single points on those structures. optB88-vdW is close kin to rev-vdW-DF2, so their agreement shows little, and RPBE has no dispersion, so it binds large fragments too weakly. A star marks what is adsorbed. Each fragment is alone in its cell on a clean face, where a film that grows is crowded and rough. Energies are electronic, with no zero-point energy unless they say so. The slab is Ti48N48, with its lowest 48 atoms held, in a cell of 1.07 nm² by 25 Å, with a dipole correction. Its k-mesh is 2×2 shifted for structures and 3×3 for energies, which are extrapolated from a Gaussian smearing of 0.2 eV. Each energy had a search for lower electronic states. rev-vdW-DF2's also tested for a magnet, and the other methods have spin only where it found one. Free molecules and solids were relaxed in rev-vdW-DF2 too, in cells and meshes of their own, and each method has one cutoff for them and the slab. Atoms count as bonded within 1.22 times the sum of their covalent radii plus 0.1 Å, and hollows of different stacking aren't told apart. Wavenumbers are with the slab held still, so by the reduced mass the stretch of a bond to one of its atoms is too low, by up to about half where that atom is much the lighter.", "search": "The learned potential PET-MAD relaxed 112 starts, which were made by docking it at random sites. It then tried 96 changes to the lowest. Another learned potential relaxed 144 more starts. DFT relaxed 5 of the proposed structures.", "known_errors": ["Against 9 binding energies of H, O and small molecules on Ru, Rh and Ir, derived from measurements, the mean absolute error was 0.33 eV (29% of the mean size) in rev-vdW-DF2, 0.49 (43%) in r²SCAN+rVV10, 0.33 (29%) in optB88-vdW and 0.29 (25%) in RPBE. In rev-vdW-DF2, all of them were too strong. RPBE's error is mostly that of NH₃ and two alkanes, which it binds too weakly or not at all. In rev-vdW-DF2, 7 differences between them of over 0.2 eV (0.61 on average) were 25% off, and 100% had the right sign. So rev-vdW-DF2 missed our pass mark (0.2 eV and 25%, with differences under 50% off and 85% right in sign). Trends between faces are barely tested. No measured case had a halogen, a precursor or a large ligand, or was on Mo or a compound.", "In all 26 whole reactions that were checked against tabulated enthalpies (of metal halides, carbonyls and RuO₄), all four methods put the way from the gaseous precursor to the film too far uphill, by a mean 1.6 to 1.9 eV a molecule (47% to 57% of the mean size). Their spread doesn't show this error, and how it's shared among the steps is unknown.", "A random 75 early fragments were searched again, about three times as hard and from another seed. In rev-vdW-DF2 that found a state over 0.1 eV lower (3% of a mean formation energy) in 6 of them, by at most 0.8 eV. The larger ones among them had had about 50 to 65 starts on PET-MAD, where later ones have 112."], "first_starts_that_became_something_else_on_PET-MAD": {"TiCpNCl2* + H*": 35, "TiCp(NH)Cl2*": 20, "TiCpNCl* + HCl*": 11, "TiCpNCl* + Cl* + H*": 9, "others": 7}, "formation_energy_eV": {"reaction": "Ti(solid) + 5 CH4(g) + 2 HCl(g) + NH3(g) → Ti(HCl)CpNCl* + 9.5 H2(g)", "r²SCAN+rVV10": 2.86, "optB88-vdW": 2.19, "RPBE": 4.64, "signs": "agree"}, "in_rev-vdW-DF2": {"bonded": "Ti to 1 Ti; Cl to 1 Ti; N to 1 Ti", "bonds_to_the_slab_Å": {"Ti1–Ti(s)": [3.22], "Cl14–Ti(s)": [2.68], "N15–Ti(s)": [1.85]}, "own_bonds_Å": {"Ti1–C2": 2.35, "Ti1–C4": 2.45, "C2–C4": 1.43, "Ti1–C6": 2.47, "C4–C6": 1.41, "Ti1–C8": 2.39, "C6–C8": 1.43, "Ti1–C10": 2.33, "C2–C10": 1.42, "C8–C10": 1.42, "Ti1–Cl12": 2.66, "Cl12–H13": 1.34, "Ti1–Cl14": 2.46, "Ti1–N15": 1.74}, "bader_charge_e": -0.82, "bader_charges_e": {"Ti1": 1.69, "C2": -0.17, "C4": -0.13, "C6": -0.12, "C8": -0.19, "C10": -0.14, "Cl12": -0.38, "Cl14": -0.7, "N15": -1.23}, "work_function_eV": {"clean": 3.17, "with_it": 3.35}, "d_band_centre_of_the_bonded_atoms_when_clean_eV": 0.79, "moment_of_the_cell_μB": 0.56, "largest_move_of_a_slab_atom_Å": 0.43, "wavenumbers_cm-1": "29 42 48 51 57 76 93 114 126 149 168 229 255 267 294 346 412 428 505 596 599 763 764 774 779 830 832 859 875 1000 1014 1052 1056 1117 1251 1349 1354 1417 1431 2237 3078 3124 3132 3140 3147", "structure_Å": "Ti1 0.00 0.00 3.27; C2 0.25 -1.62 4.94; H3 -0.63 -1.93 5.50; C4 1.18 -0.61 5.32; H5 1.12 0.02 6.21; C6 2.17 -0.53 4.32; H7 3.00 0.18 4.29; C8 1.87 -1.49 3.31; H9 2.47 -1.68 2.42; C10 0.69 -2.18 3.71; H11 0.19 -2.97 3.15; Cl12 -1.50 1.63 4.74; H13 -0.75 2.40 3.93; Cl14 0.81 2.23 2.59; N15 -1.22 -0.50 2.12; Ti(s) -1.13 -0.41 0.28; Ti(s) 0.55 2.11 -0.08"}, "doubts": ["Some of these results are doubtful; see the notes after them."], "notes_on_the_results": {"doubts": ["In DFT 3 of its 5 starts didn't stay whole, and the lowest of those became TiCpNCl2* + H*, so this minimum may be a high and short-lived one, whose energy is no guide to how strongly the face binds it."]}, "run_times": ["a search for a fragment's poses with the learned potential PET-MAD (111 atoms): 1,111 s on 16 vCPUs (AMD EPYC).", "relaxations with a learned potential, and not DFT (111 atoms): 37 s on one shared H100.", "rev-vdW-DF2 relaxation of a slab, 6 runs (96 to 111 atoms): 72 to 2,598 s each on 16 vCPUs (AMD EPYC, Intel Xeon).", "rev-vdW-DF2 single point on a slab, with a search for lower electronic states, 2 runs (96 atoms): 53 to 339 s each on 16 vCPUs (AMD EPYC, Intel Xeon).", "r²SCAN+rVV10 single point on a slab, with a search for lower electronic states (96 atoms): 141 s on 16 vCPUs (AMD EPYC).", "optB88-vdW single point on a slab, with a search for lower electronic states (96 atoms): 53 s on 16 vCPUs (AMD EPYC).", "RPBE single point on a slab, with a search for lower electronic states (96 atoms): 125 s on 16 vCPUs (Intel Xeon).", "rev-vdW-DF2 single point on a slab, with a search for lower electronic states (111 atoms): 314 s on 32 vCPUs (AMD EPYC).", "rev-vdW-DF2 force constants of an adsorbate by finite differences in the DFT code, 3 runs (111 atoms): 1,281 to 1,847 s each on 16 vCPUs (AMD EPYC, Intel Xeon).", "r²SCAN+rVV10 single point on a slab, with a search for lower electronic states (111 atoms): 772 s on 32 vCPUs (Intel Xeon).", "optB88-vdW single point on a slab, with a search for lower electronic states (111 atoms): 704 s on 32 vCPUs (Intel Xeon).", "RPBE single point on a slab, with a search for lower electronic states (111 atoms): 883 s on 32 vCPUs (Intel Xeon)."]}